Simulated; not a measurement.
{"formula": "Rb3Y2ScO6", "space_group": "C2/m", "property": "band gap", "method": {"name": "HSE06, without phonons or spin–orbit coupling, but for the values that name the coupling", "program": "dft", "known_error": "In our tests on crystals other than halides to which it gave 4 to 6 eV, HSE06 missed 14 measured band gaps by 0.4 eV on average, nearly always too narrow, and 28 edges of absorption by as much, either way."}, "notes": ["HSE06's band edges were sought on its k-mesh, at points where the ground state's bands lie at or near their edges, and where its own levels pointed to a narrower gap. So a place that symmetry doesn't fix is usually taken from those bands, and is only rough.", "Coordinates of k are in the reciprocal axes of the conventional cell."], "values": {"band_gap_eV": 5.05, "gap_type": "indirect", "valence_top_at": "near k = (0.53, 0, −0.5)", "conduction_bottom_at": "zone-boundary point k = (0, 1, 0)", "least_direct_gap_eV": 5.14, "least_direct_gap_at": "near k = (0.5, 0.41, −0.5)", "band_gap_with_spin_orbit_eV": 5.03}, "structure": {"cell": {"a": 5.896, "b": 10.212, "c": 6.768, "beta": 106.86}, "sites": [["Rb", "2a", 0, 0, 0], ["Rb", "4g", 0, 0.3346, 0], ["Y", "4h", 0, 0.1667, 0.5], ["Sc", "2d", 0, 0.5, 0.5], ["O", "4i", 0.2387, 0, 0.6731], ["O", "8j", 0.217, 0.3406, 0.6729]], "relaxed_in": "r²SCAN", "starting_structure": "a calculated one from the Alexandria database"}, "ground_state": {"method": "r²SCAN", "program": "dft", "energy_above_hull_meV_per_atom": 13, "band_gap_eV": 4.02, "magnetic_order": "none"}, "notes_on_the_results": {"notes": ["The gap with spin–orbit coupling is HSE06's, less the 0.02 eV that the coupling takes from the gap in r²SCAN on this structure."]}, "run_times": {"this_property": ["HSE06 single point with band energies (12 atoms, 30 k-points, bands at 8 k-points): 18 s on 16 vCPUs (Intel Xeon).", "r²SCAN+SOC single point with band energies (12 atoms, 48 k-points, with a search for the band edges over many further k-points): 19 s on 16 vCPUs (Intel Xeon).", "Together these used 9.9 vCPU-minutes.", "Of these, the runs added for a study of the band edges with spin–orbit coupling (methods run: r²SCAN+SOC) used 5.1 vCPU-minutes.", "A calculation may also rest on runs that weren't added for it."]}}